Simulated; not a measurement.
{"formula": "C10H18O7", "space_group": "P2_1", "property": "relaxed structure and formation energy", "method": {"name": "r²SCAN+rVV10", "program": "dft", "known_error": "On molecular and organic crystals with hydrogen in our tests, none with a Hubbard U, it put 14 formation energies 0.1 eV per atom below their measured enthalpies, and made volumes 5% too small, on average. Its competing phases and elements may have used any of our builds. Put on one zero, their energies agreed within 0.13 meV per atom in nine of ten, but about one magnetic run in fifty ended in another state."}, "notes": ["The hull is built from a list of measured and predicted phases of these elements, in the same method. Most of those were relaxed by a learned potential and then loosely by DFT, which in a few left the potential's cell as it was.", "The formation energy leaves out zero-point energy, which matters with so much hydrogen.", "The cohesive energy is relative to free atoms, and not to free molecules.", "An organic compound can lie far above the hull and still keep, since its bonds change only over high barriers.", "The groups are judged by their atoms' distances, and leave out bonds to metals.", "A label such as C1 counts that element's sites, in the structure's order.", "The formation energy is relative to graphite, H₂ molecules and O₂ molecules.", "Our list of phases has no other structure of this formula, so none was compared.", "In a crystal of molecules, the gap in r²SCAN+rVV10 was typically 35 to 45% narrower than by G₀W₀ in our tests."], "structure": {"cell": {"a": 5.622, "b": 7.817, "c": 12.92, "beta": 88.7}, "sites": [["C", "2a", -0.0002, 0, 0.115], ["C", "2a", 0.0536, 0.2354, 0.2242], ["C", "2a", 0.1623, 0.2003, 0.6781], ["C", "2a", 0.1526, 0.4362, 0.9733], ["C", "2a", 0.1579, 0.7431, 0.4377], ["C", "2a", 0.21, 0.3249, 0.7636], ["C", "2a", 0.2358, 0.8528, 0.5262], ["C", "2a", 0.369, 0.2473, 0.8456], ["C", "2a", 0.3948, 0.3801, 0.9314], ["C", "2a", 0.4291, 0.7707, 0.5898], ["H", "2a", -0.0305, 0.3567, 0.2437], ["H", "2a", 0.0389, 0.1018, 0.7047], ["H", "2a", 0.0609, 0.327, 1.0089], ["H", "2a", 0.0775, 0.8851, 0.5726], ["H", "2a", 0.075, 0.1586, 0.2943], ["H", "2a", 0.1079, 0.0973, 0.9006], ["H", "2a", 0.1824, 0.0233, 0.0876], ["H", "2a", 0.2285, 0.2594, 0.1879], ["H", "2a", 0.2676, 0.6581, 0.0251], ["H", "2a", 0.2988, 0.4389, 0.7317], ["H", "2a", 0.2992, 0.9739, 0.4927], ["H", "2a", 0.3293, 0.1445, 0.6499], ["H", "2a", 0.3755, 0.6427, 0.6149], ["H", "2a", 0.416, 0.9067, 0.9434], ["H", "2a", 0.405, 0.2607, 0.4552], ["H", "2a", 0.4818, 0.4927, 0.8966], ["H", "2a", 0.4643, 0.8479, 0.6581], ["H", "2a", 0.4553, 0.721, 0.1891], ["O", "2a", 0.0172, 0.8726, 0.1923], ["O", "2a", 0.0603, 0.2905, 0.5925], ["O", "2a", 0.0992, 0.6521, 0.8465], ["O", "2a", 0.1727, 0.5608, 0.0523], ["O", "2a", 0.2792, 0.0879, 0.8822], ["O", "2a", 0.272, 0.6277, 0.3986], ["O", "2a", 0.4645, 0.8123, 0.9885]], "relaxed_in": "r²SCAN+rVV10", "before_relaxation": {"source": "a measured one from the Crystallography Open Database", "space_group": "P2_1", "cell": {"a": 5.767, "b": 7.971, "c": 13.462, "beta": 91.47}, "sites": [["C", "2a", 0.0031, 0, 0.1178], ["C", "2a", 0.0722, 0.2336, 0.2208], ["C", "2a", 0.1474, 0.1992, 0.6881], ["C", "2a", 0.1524, 0.4424, 0.9694], ["C", "2a", 0.1629, 0.7374, 0.4302], ["C", "2a", 0.1977, 0.3262, 0.7689], ["C", "2a", 0.2361, 0.8391, 0.5196], ["C", "2a", 0.3576, 0.2541, 0.8507], ["C", "2a", 0.3878, 0.3867, 0.9318], ["C", "2a", 0.4284, 0.7588, 0.5799], ["H", "2a", 0.0036, 0.3357, 0.244], ["H", "2a", 0.0406, 0.115, 0.7117], ["H", "2a", 0.0788, 0.3445, 0.9993], ["H", "2a", 0.1033, 0.8549, 0.5614], ["H", "2a", 0.108, 0.1619, 0.2764], ["H", "2a", 0.1153, 0.1134, 0.909], ["H", "2a", 0.1582, 0.0224, 0.0928], ["H", "2a", 0.212, 0.2593, 0.1867], ["H", "2a", 0.2567, 0.6626, 0.0181], ["H", "2a", 0.2709, 0.4252, 0.74], ["H", "2a", 0.2866, 0.9489, 0.4978], ["H", "2a", 0.2897, 0.1434, 0.67], ["H", "2a", 0.3784, 0.651, 0.603], ["H", "2a", 0.4242, 0.9111, 0.9456], ["H", "2a", 0.4383, 0.245, 0.4605], ["H", "2a", 0.4655, 0.4844, 0.9036], ["H", "2a", 0.4679, 0.8288, 0.6358], ["H", "2a", 0.4904, 0.7332, 0.1778], ["O", "2a", 0.0219, 0.8732, 0.1913], ["O", "2a", 0.0469, 0.2839, 0.6026], ["O", "2a", 0.0869, 0.6505, 0.8456], ["O", "2a", 0.1741, 0.5683, 0.0439], ["O", "2a", 0.2712, 0.0983, 0.8873], ["O", "2a", 0.273, 0.631, 0.3904], ["O", "2a", 0.4698, 0.8217, 0.9896]]}}, "values": {"formation_energy_eV_per_atom": -0.484, "energy_above_hull_meV_per_atom": 193, "cohesive_energy_eV_per_atom": 4.46, "band_gap_eV": 5.34, "gap_is_direct": false, "least_direct_gap_eV": 5.36, "density_g_per_cm3": 1.46, "volume_Å3_per_atom": 8.11, "magnetic_order": "none", "covalent_groups_of_non_metals_per_formula_unit": {"C10H18O7": 1}, "dimensions_of_bonding": 0, "is_polar": true, "nearest_neighbours_Å": {"H–O": 0.98, "C–H": 1.09, "C–O": 1.21}, "neighbours": {"C1": "1 H at 1.09 Å, 2 O at 1.40 and 1.41 Å and 1 C at 1.53 Å", "C2": "3 H (1 at 1.09 and 2 at 1.10 Å) and 1 O at 1.43 Å", "C3": "2 H at 1.09 Å (111° apart), 1 O at 1.44 Å and 1 C at 1.50 Å (O–C–C 109°)", "C4, C6, C8 and C9": "1 H at 1.09 to 1.10 Å, 1 O at 1.42 to 1.44 Å and 2 C at 1.50 to 1.53 Å", "C5": "2 O at 1.21 and 1.35 Å (124° apart) and 1 C at 1.50 Å", "C7": "2 H at 1.09 and 1.10 Å (106° apart) and 2 C at 1.50 and 1.52 Å (C–C–C 113°)", "C10": "3 H at 1.09 Å and 1 C at 1.52 Å", "H1, H2, H3, H4, H5, H7, H8, H10, H11, H12, H13, H15, H16, H17 and H18": "1 C at 1.09 to 1.10 Å", "H6 and H9": "1 O at 0.99 Å, facing 1 O at 1.70 Å (O–H···O 164 to 171°)", "H14": "1 O at 0.98 Å, facing 1 O at 1.80 Å (O–H···O 168°)", "O1, O2 and O3": "2 C at 1.35 to 1.44 Å (112 to 118° apart)", "O4, O5 and O7": "1 H at 0.98 to 0.99 Å and 1 C at 1.42 Å", "O6": "1 C at 1.21 Å"}, "lowest_mixture_of_other_formulas": [{"formula": "H2O", "space_group": "R-3", "share_of_atoms": 0.6, "formation_energy_eV_per_atom": -1.067, "structure_is_from": "the Materials Project"}, {"formula": "C", "share_of_atoms": 0.257}, {"formula": "CH4", "space_group": "I-43m", "share_of_atoms": 0.143, "formation_energy_eV_per_atom": -0.258, "structure_is_from": "the Materials Project"}], "energy_above_that_mixture_meV_per_atom": 193}, "measured": ["Measured at an unlisted temperature: a = 5.767 Å, b = 7.971 Å, c = 13.462 Å and β = 91.47° (Abe et al., Journal of the Chemical Society, Perkin Transactions 2, 2000; COD 7204908). The relaxed volume is 8.2% smaller. In the measured cell, the relaxed fractional coordinates put every atom but H within 0.17 Å of its measured place, and every H within 0.36 Å. A measured place of H is often rough, above all where it was found with X-rays, which hardly see H and put it too near the atom that it is bonded to."], "notes_on_the_results": {"notes": ["DFT reaches this structure both by itself and after a learned potential has taken the relaxation's first steps. No distortion of lower symmetry was looked for, except any that an order of spins or orbitals brings, so the crystal may be unstable against one.", "Its volume ends 8% smaller than in the measured structure from which it began. The calculation leaves out thermal and zero-point expansion.", "The strongest bonds, judged by their lengths, form separate C₁₀H₁₈O₇ groups, and the shortest contact between those is H–O at 1.70 Å. Between atoms other than H it is O–O at 2.67 Å.", "No moments survive from a start with parallel spins.", "The band gap is indirect, from the zone-boundary point k = (0.5, 0, 0) to the zone-boundary point k = (0, 0, 0.5). The least direct gap lies at a point near k = (0.07, 0, −0.49). Here k is in the reciprocal axes of the conventional cell."]}, "run_times": {"relaxation_and_ground_state": ["The learned potential PET-MAD, first guess at the structure, which DFT may not use (70 atoms): 58 s on 4 vCPUs (AMD EPYC).", "r²SCAN+rVV10 single point, 2 runs (70 atoms, 16 k-points, spin-polarised): 17 to 18 s each on 16 vCPUs.", "r²SCAN+rVV10 relaxation, 4 runs (70 atoms): from 16 s (12 k-points, 6 steps) to 59 s (16 k-points, 13 steps) on 16 vCPUs (AMD EPYC), summing to 2.1 min.", "r²SCAN+rVV10 single point with band energies, 3 runs (70 atoms, 16 k-points): from 20 s (bands at 27 k-points) to 36 s (bands at 57 k-points) on 16 vCPUs (AMD EPYC), summing to 76 s.", "Together these used 67 vCPU-minutes."]}}